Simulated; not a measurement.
{"formula": "CaBiF6", "space_group": "R-3", "property": "infrared spectrum", "method": {"name": "r²SCAN, from the harmonic vibrations at Γ and the Born charges, with those charges from Berry phases, and with the electronic permittivity in HSE06", "program": "dft", "known_error": "In our tests of r²SCAN on 200 measured infrared and Raman lines of 41 crystals, half of the frequencies were within 1.6% and nine in ten within 7%, soft ones worst, but no intensity was compared with a measurement; none of those tests was on a magnet."}, "notes": ["In our tests HSE06's electronic permittivity was 5% below the measured one in MnO, and 7 to 25% below PBEsol+U's in four oxides.", "By symmetry, the optical modes are 3Ag + 3Eg, seen in Raman spectra alone; and 4Au + 4Eu, seen in infrared spectra alone.", "Only a few kinds of bond are examined in naming a mode's motion, so it may also stretch others.", "The lines are at their harmonic, transverse frequencies. Stability away from Γ wasn't calculated. Intensities are areas, averaged over directions and for a mole of the formula as it's written. A relative one has the largest as 100, and is null where symmetry forbids the line. Brackets give the direction of the field that is absorbed. Only the main shares of the kinetic energy are given.", "The values leave out spin–orbit coupling.", "The remaining notes are on the crystal's structure and ground state.", "r²SCAN can choose the wrong magnetic order, or give one to a crystal that really has none."], "caution": "The crystal's structure or ground state is in some doubt; see the notes after the results.", "structure": {"cell": {"a": 5.602, "c": 15.62}, "sites": [["Ca", "3a", 0, 0, 0], ["Bi", "3b", 0, 0, 0.5], ["F", "18f", 0.0092, 0.3774, 0.247]], "relaxed_in": "r²SCAN", "starting_structure": "a calculated one from the Materials Project"}, "values": {"infrared_active_lines": 8, "strongest_line_cm-1": 383, "its_intensity_km_per_mol": 1119, "total_intensity_km_per_mol": 2270, "highest_polar_longitudinal_frequency_cm-1": 515, "lines": [{"frequency_cm-1": 84, "symmetry": "Eu (⊥ c)", "relative_intensity": 5, "raman_active": false, "kinetic_energy": "F 93%", "motion": "bends BiF₆ groups"}, {"frequency_cm-1": 87, "symmetry": "Eg", "relative_intensity": null, "raman_active": true, "kinetic_energy": "F 100%", "motion": "turns BiF₆ groups"}, {"frequency_cm-1": 115, "symmetry": "Au (∥ c)", "relative_intensity": 5, "raman_active": false, "kinetic_energy": "F 83%, Bi 17%", "motion": "bends BiF₆ groups"}, {"frequency_cm-1": 128, "symmetry": "Au (∥ c)", "relative_intensity": 4, "raman_active": false, "kinetic_energy": "F 81%, Ca 19%", "motion": "bends BiF₆ groups"}, {"frequency_cm-1": 130, "symmetry": "Eu (⊥ c)", "relative_intensity": 6, "raman_active": false, "kinetic_energy": "F 62%, Ca 23%", "motion": "bends BiF₆ groups"}, {"frequency_cm-1": 161, "symmetry": "Ag", "relative_intensity": null, "raman_active": true, "kinetic_energy": "F 100%", "motion": "turns BiF₆ groups"}, {"frequency_cm-1": 194, "symmetry": "Ag", "relative_intensity": null, "raman_active": true, "kinetic_energy": "F 100%", "motion": "bends BiF₆ groups"}, {"frequency_cm-1": 213, "symmetry": "Eg", "relative_intensity": null, "raman_active": true, "kinetic_energy": "F 100%", "motion": "bends BiF₆ groups"}, {"frequency_cm-1": 263, "symmetry": "Eu (⊥ c)", "relative_intensity": 18, "raman_active": false, "kinetic_energy": "Ca 59%, F 28%"}, {"frequency_cm-1": 279, "symmetry": "Au (∥ c)", "relative_intensity": 6, "raman_active": false, "kinetic_energy": "Ca 66%, F 19%"}, {"frequency_cm-1": 383, "symmetry": "Eu (⊥ c)", "relative_intensity": 100, "raman_active": false, "kinetic_energy": "F 86%", "motion": "stretches Bi–F antisymmetrically"}, {"frequency_cm-1": 388, "symmetry": "Au (∥ c)", "relative_intensity": 58, "raman_active": false, "kinetic_energy": "F 86%", "motion": "stretches Bi–F antisymmetrically"}, {"frequency_cm-1": 428, "symmetry": "Eg", "relative_intensity": null, "raman_active": true, "kinetic_energy": "F 100%", "motion": "stretches Bi–F antisymmetrically"}, {"frequency_cm-1": 513, "symmetry": "Ag", "relative_intensity": null, "raman_active": true, "kinetic_energy": "F 100%", "motion": "stretches Bi–F symmetrically"}]}, "ground_state": {"method": "r²SCAN", "program": "dft", "energy_above_hull_meV_per_atom": 91, "magnetic_order": "ferromagnetic", "kind_of_order_is_decided_in_this_method": false}, "notes_on_the_results": {"notes": ["The Born charges, as means over directions and each element's atoms, are 2.69 for Ca, 3.87 for Bi and −1.09 for F. A line's dipole needn't follow from the mean Born charges, since their principal values run from −2.04 to −0.59 for F.", "The remaining notes are on the crystal's structure and ground state.", "The magnetic order is undecided, since a rougher run with opposed spins, which are slight within the atomic spheres, ended near or below parallel spins and wasn't followed up.", "In r²SCAN, a gap as narrow as this crystal's is often half the real one, or less.", "By the formula's charges, its Bi has a partly filled s shell, so in the real crystal those ions may split into two valences, and have no moments. In our tests the lowest forms of BaBiO₃, SrBiO₃ and BiO₂ had two Bi sites and no moments."]}, "run_times": {"this_property": ["r²SCAN finite-difference Γ-point phonons with their ground state (8 atoms, 100 k-points, spin-polarised): 34 s on 16 vCPUs (AMD EPYC).", "r²SCAN single point with Berry-phase polarisation, 9 runs (8 atoms, 5×5×5 k-mesh, spin-polarised): 16 to 43 s each on 4 vCPUs (Intel Xeon), summing to 5.9 min.", "HSE06 single point (8 atoms, 50 k-points, spin-polarised): 10 s on 16 vCPUs (AMD EPYC).", "HSE06 DFPT permittivity and Born charges with their ground state (8 atoms, 50 k-points, further k-points of its own for the field's response, spin-polarised): 64 s on 32 vCPUs (AMD EPYC).", "Together these used 69 vCPU-minutes."]}}